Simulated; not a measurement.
{"formula": "Pt2Al3", "space_group": "P-3m1", "property": "relaxed structure and ground state", "method": {"name": "r²SCAN+D4", "program": "dft", "in_general": "The crystal is relaxed with density functional theory in a plane-wave PAW code, using r²SCAN+D4, with spin. That is r²SCAN, a meta-GGA functional, with the D4 correction for dispersion forces. DFT starts from a learned potential's guess (PET-MAD or PET-OMat) where that lies near the starting structure, and from the starting structure too where the guess goes far. A few collinear magnetic orders are tried wherever a moment survives, and the relaxation keeps the starting symmetry unless such an order lowers it. All this is at 0 K, for perfectly ordered crystals, without zero-point energy, spin–orbit coupling or a Hubbard U. D4 adds an attraction between pairs of atoms, whose strength goes by their elements, their numbers of neighbours and their estimated charges, and a term for triples. For many elements the pairs' strength can change abruptly with the number of neighbours, which put steps of up to 40 meV per atom in the energies of their measured crystals as we scaled the cells. Such steps turned up with Be, Na, Mg, K, Ca, Cr, Mn, Fe, Co, Ni, Rb, Sr, Tc, Ru, Pd, In, Sn, Cs, Ba, Eu, Re, Os, Tl and Pb, though seldom with some of them. Smaller ones, of up to about 7 meV per atom, also turned up with some of the other elements, most often Mo and W."}, "structure": {"cell": {"a": 4.199, "c": 5.176}, "sites": [["Pt", "2d", "1/3", "2/3", 0.1662], ["Al", "1a", 0, 0, 0], ["Al", "2d", "1/3", "2/3", 0.6468]], "relaxed_in": "r²SCAN+D4", "starting_structure": "a calculated one from the Materials Project", "before_relaxation": {"space_group": "P-3m1", "cell": {"a": 4.207, "c": 5.189}, "sites": [["Pt", "2d", "1/3", "2/3", 0.1661], ["Al", "1a", 0, 0, 0], ["Al", "2d", "1/3", "2/3", 0.6468]]}}, "values": {"volume_Å3_per_atom": 15.8, "density_g_per_cm3": 9.9, "formation_energy_eV_per_atom": -1.073, "band_gap_eV": 0.0, "magnetic_order": "none"}, "notes_on_the_results": {"notes": ["Relaxed Pt₂Al₃: space group P-3m1, 5 atoms in the primitive cell, 15.80 Å³ per atom, 9.90 g/cm³", "Neighbours: Pt has 8 Al at 2.49 to 2.69 Å and 3 Pt at 2.97 Å. Al1 has 6 Pt at 2.57 Å and 6 Al at 3.04 Å. Al2 has 5 Pt (1 at 2.49, 3 at 2.61 and 1 at 2.69 Å) and 6 Al (3 at 2.86 and 3 at 3.04 Å).", "Formation energy: −1.073 eV per atom, from fcc Pt (space group Fm-3m) and fcc Al (space group Fm-3m).", "Magnetism: no moments. No lower state came from starting with parallel spins.", "Band gap (r²SCAN+D4): none, so it is a metal. The density of states at the Fermi level, averaged over about 0.1 eV, is 0.17 per eV per atom."]}, "run_times": {"this_calculation": ["r²SCAN+D4 single point, 5 runs (5 atoms): from 4 s (144 k-points, spin-polarised) to 6 s (1,152 k-points) on 4 vCPUs (AMD EPYC), summing to 24 s.", "r²SCAN+D4 relaxation (5 atoms, 525 k-points, 6 steps): 7 s on 4 vCPUs (AMD EPYC).", "r²SCAN+D4 relaxation (5 atoms, 1,152 k-points, 4 steps): 4 s on 16 vCPUs (AMD EPYC).", "r²SCAN+D4 single point with band energies (5 atoms, 800 k-points, bands at 330 k-points): 9 s on 4 vCPUs (AMD EPYC).", "Together these used 3.7 vCPU-minutes."]}}